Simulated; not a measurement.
{"formula": "FeNb2S4", "space_group": "P-3m1", "property": "Bader charges", "method": {"name": "r²SCAN+rVV10, with Bader's analysis of the density", "program": "our DFT code", "known_error": "In our tests on over 100 crystals, our DFT code's and VASP's mean charges of an element differed by 0.01 e in the median, and by about 0.3 e at most, in perchlorates, where our DFT code's match a calculation with all the electrons."}, "notes": ["Sites are numbered by element in the order of the structure's list, and are given only where an element's atoms differ by 0.05 e or more.", "A Bader charge is not an oxidation state: in a salt it's usually smaller, and in an alloy it also counts how the atoms share the space.", "Our own script averages the atoms' charges, and gives any maximum of the density on a bond between two like atoms of a non-metal or metalloid to those atoms.", "Electrons between the atoms, as in an electride, count as an atom's unless the density has a maximum there.", "The remaining notes are on the crystal's structure and ground state.", "Without a U, r²SCAN+rVV10 can turn an insulating sulfide or selenide with moments into a metal, as r²SCAN did GaV₄S₈ in our tests, though most such metals had no gap in HSE06 either.", "r²SCAN+rVV10 can give a metal moments that are too large, or that the real one lacks, and can choose the wrong order.", "r²SCAN puts the magnetic metals Cr, Fe and Co too low in energy beside many of their compounds, so this crystal's energy above the hull may be too high."], "caution": "The crystal's structure or ground state is in some doubt; see the notes after the results.", "values": {"mean_charges_e": {"Fe": 1.0, "Nb": 1.53, "S": -1.01}, "charges_of_unlike_sites_e": {"S1": -1.18, "S2": -0.84}, "mean_basin_volumes_Å3": {"Fe": 10.3, "Nb": 13.2, "S": 20.3}}, "structure": {"cell": {"a": 3.334, "c": 12.242}, "sites": [["Fe", "1a", 0, 0, 0], ["Nb", "2c", 0, 0, 0.2561], ["S", "2d", "1/3", "2/3", 0.1237], ["S", "2d", "1/3", "2/3", 0.3818]], "relaxed_in": "r²SCAN+rVV10", "starting_structure": "a calculated one from the Alexandria database"}, "ground_state": {"method": "r²SCAN+rVV10", "program": "our DFT code", "energy_above_hull_meV_per_atom": 80, "magnetic_order": "antiferromagnetic"}, "notes_on_the_results": {"notes": ["The remaining notes are on the crystal's structure and ground state.", "Learned potentials relaxed some other structures of this formula and put them higher, and DFT didn't calculate them, so one may still be lower."]}, "run_times": {"this_property": ["Our DFT code, r²SCAN+rVV10 single point with Bader charges (14 atoms, 450 k-points, spin-polarised): 23 s on 16 vCPUs (AMD EPYC)."]}}